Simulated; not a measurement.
{"formula": "Ru5Ir7", "space_group": "Cm", "property": "relaxed structure and formation energy", "method": {"name": "r²SCAN", "program": "dft", "known_error": "On alloys and other crystals with few anions or none in our tests, it missed measured formation enthalpies by 0.05 eV per atom and volumes by 1.5% on average. Its competing phases and elements may have used any of our builds. Put on one zero, their energies agreed within 0.13 meV per atom in nine of ten, but about one magnetic run in fifty ended in another state."}, "notes": ["A learned potential took the relaxation's first steps, and DFT finished it. No distortion of lower symmetry was looked for, except any that an order of spins or orbitals brings, so the crystal may be unstable against one.", "The values with spin–orbit coupling rest on a further run, with no atom moved. All the others leave it out.", "The hull is built from a list of measured and predicted phases of these elements, in the same method. Most of those were relaxed by a learned potential and then loosely by DFT, which in a few left the potential's cell as it was.", "In our tests the cohesive energies of 22 transition metals missed by 0.4 eV per atom on average, and a compound carries its elements' errors in proportion.", "The states at the Fermi level are averaged over about 0.1 eV.", "A label such as Ru1 counts that element's sites, in the structure's order.", "The formation energy is relative to hcp Ru and fcc Ir.", "Our list of phases has no other structure of this formula, so none was compared."], "structure": {"cell": {"a": 11.45, "b": 3.815, "c": 8.541, "beta": 116.53}, "sites": [["Ru", "2a", 0, 0, 0], ["Ru", "2a", 0.0819, 0, 0.7535], ["Ru", "2a", 0.169, 0, 0.5045], ["Ru", "2a", 0.4182, 0, 0.7535], ["Ru", "2a", 0.8333, 0, 0.5049], ["Ir", "2a", 0.2506, 0, 0.2564], ["Ir", "2a", 0.3352, 0, 0.0024], ["Ir", "2a", 0.5008, 0, 0.5057], ["Ir", "2a", 0.5847, 0, 0.254], ["Ir", "2a", 0.6641, 0, 0.0009], ["Ir", "2a", 0.7507, 0, 0.7516], ["Ir", "2a", 0.9176, 0, 0.2534]], "relaxed_in": "r²SCAN", "before_relaxation": {"source": "a calculated one from the Alexandria database", "space_group": "Cm", "cell": {"a": 11.559, "b": 3.848, "c": 8.606, "beta": 116.66}, "sites": [["Ru", "2a", 0, 0, 0], ["Ru", "2a", 0.0821, 0, 0.753], ["Ru", "2a", 0.1686, 0, 0.5041], ["Ru", "2a", 0.4179, 0, 0.7531], ["Ru", "2a", 0.8333, 0, 0.5041], ["Ir", "2a", 0.2505, 0, 0.2557], ["Ir", "2a", 0.3351, 0, 0.002], ["Ir", "2a", 0.5008, 0, 0.5051], ["Ir", "2a", 0.5846, 0, 0.2536], ["Ir", "2a", 0.6642, 0, 0.0006], ["Ir", "2a", 0.7506, 0, 0.7514], ["Ir", "2a", 0.9174, 0, 0.2529]]}}, "values": {"formation_energy_eV_per_atom": -0.026, "energy_above_hull_meV_per_atom": 22, "cohesive_energy_eV_per_atom": 6.81, "band_gap_eV": 0.0, "states_at_fermi_level_per_eV_per_atom": 0.93, "unenhanced_sommerfeld_coefficient_mJ_per_K2_per_mol_of_atoms": 2.19, "density_g_per_cm3": 18.41, "volume_Å3_per_atom": 13.91, "magnetic_order": "none", "formation_energy_with_spin_orbit_eV_per_atom": -0.033, "band_gap_with_spin_orbit_eV": 0.0, "states_at_fermi_level_with_spin_orbit_per_eV_per_atom": 0.94, "dimensions_of_bonding": 3, "is_polar": true, "nearest_neighbours_Å": {"Ru–Ir": 2.66, "Ru–Ru": 2.66, "Ir–Ir": 2.69}, "neighbours": {"Ru1": "3 Ru (1 at 2.66 and 2 at 2.68 Å) and 9 Ir (2 at 2.68, 3 at 2.69 and 4 at 2.72 Å) [cuboctahedron]", "Ru2 and Ru5": "5 Ru at 2.66 to 2.72 Å and 7 Ir at 2.67 to 2.72 Å [cuboctahedron]", "Ru3": "8 Ir at 2.67 to 2.71 Å and 4 Ru (2 at 2.68, 1 at 2.69 and 1 at 2.72 Å) [cuboctahedron]", "Ru4": "5 Ir at 2.66 to 2.70 Å and 7 Ru (2 at 2.67, 2 at 2.68 and 3 at 2.69 Å) [cuboctahedron]", "Ir1 and Ir2": "4 Ru at 2.67 to 2.72 Å and 8 Ir at 2.69 to 2.74 Å [cuboctahedron]", "Ir3": "7 Ru at 2.68 to 2.71 Å and 5 Ir at 2.69 to 2.72 Å [cuboctahedron]", "Ir4": "7 Ir (3 at 2.69, 3 at 2.70 and 1 at 2.72 Å) and 5 Ru (1 at 2.69, 2 at 2.70 and 2 at 2.72 Å) [cuboctahedron]", "Ir5": "5 Ru (1 at 2.66, 2 at 2.68 and 2 at 2.69 Å) and 7 Ir at 2.69 to 2.74 Å [cuboctahedron]", "Ir6": "8 Ru at 2.67 to 2.72 Å and 4 Ir (1 at 2.69, 2 at 2.70 and 1 at 2.72 Å) [cuboctahedron]", "Ir7": "9 Ir (4 at 2.70, 4 at 2.71 and 1 at 2.74 Å) and 3 Ru (1 at 2.71 and 2 at 2.72 Å) [cuboctahedron]"}, "lowest_mixture_of_other_formulas": [{"formula": "RuIr", "space_group": "Pmma", "share_of_atoms": 0.75, "formation_energy_eV_per_atom": -0.052, "structure_is_from": "our own calculations"}, {"formula": "RuIr5", "space_group": "Cmmm", "share_of_atoms": 0.25, "formation_energy_eV_per_atom": -0.038, "structure_is_from": "Alexandria"}], "energy_above_that_mixture_meV_per_atom": 22}, "notes_on_the_results": {"notes": ["The relaxed crystal is itself among the listed phases, one from Alexandria.", "No lower state came from starting with parallel or opposed spins."]}, "run_times": {"relaxation_and_ground_state": ["The learned potential PET-MAD, first guess at the structure, which DFT may not use (12 atoms): 13 s on 4 vCPUs (Intel Xeon).", "r²SCAN single point, 5 runs (12 atoms): from 23 s (216 k-points, light settings) to 88 s (216 k-points, spin-polarised, light settings) on 4 vCPUs (Intel Xeon), summing to 4.3 min.", "r²SCAN single point, 8 runs (12 atoms, 216 k-points, spin-polarised, light settings): 18 to 24 s each on 16 vCPUs (AMD EPYC), summing to 2.9 min.", "r²SCAN relaxation (12 atoms, 240 k-points, 5 steps): 33 s on 4 vCPUs (Intel Xeon 6975P-C).", "r²SCAN relaxation (12 atoms, 525 k-points, 4 steps): 29 s on 16 vCPUs (AMD EPYC).", "r²SCAN single point with band energies (12 atoms, 288 k-points, bands at 314 k-points): 42 s on 16 vCPUs (AMD EPYC).", "r²SCAN single point with density of states (12 atoms, 108 k-points, 864-point k-mesh for the density of states): 95 s on 4 vCPUs (Intel Xeon Platinum 8375C).", "r²SCAN+SOC single point with density of states (12 atoms, 108 k-points, 864-point k-mesh for the density of states): 1.7 min on 16 vCPUs (Intel Xeon).", "Together these used 2.0 vCPU-hours."]}}